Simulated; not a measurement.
{"formula": "BaMg2N2", "space_group": "I4/mmm", "property": "Bader charges", "method": {"name": "r²SCAN, with Bader's analysis of the density", "program": "our DFT code", "known_error": "In our tests on over 100 crystals, our DFT code's and VASP's mean charges of an element differed by 0.01 e in the median, and by about 0.3 e at most, in perchlorates, where our DFT code's match a calculation with all the electrons."}, "notes": ["A Bader charge is not an oxidation state: in a salt it's usually smaller, and in an alloy it also counts how the atoms share the space.", "Our own script averages the atoms' charges, and gives any maximum of the density on a bond between two like atoms of a non-metal or metalloid to those atoms.", "The remaining notes are on the crystal's structure and ground state.", "The gap in r²SCAN is typically 20 to 30% too narrow, by our tests."], "caution": "The crystal's structure or ground state is in some doubt; see the notes after the results.", "structure": {"cell": {"a": 3.701, "c": 11.538}, "sites": [["Ba", "2a", 0, 0, 0], ["Mg", "4d", 0, 0.5, 0.25], ["N", "4e", 0, 0, 0.3385]], "relaxed_in": "r²SCAN", "starting_structure": "a calculated one from the Alexandria database"}, "values": {"mean_charges_e": {"Ba": 1.37, "Mg": 1.64, "N": -2.33}, "mean_basin_volumes_Å3": {"Ba": 25.8, "Mg": 5.0, "N": 21.6}}, "ground_state": {"method": "r²SCAN", "program": "our DFT code", "energy_above_hull_meV_per_atom": 59, "magnetic_order": "none"}, "notes_on_the_results": {"notes": ["The remaining notes are on the crystal's structure and ground state.", "The crystal's relaxation moved far from the starting structure.", "The crystal's relaxation began in space group C2/m with 5 atoms in the primitive cell, and ended within 0.03 Å of the higher symmetry of space group I4/mmm."]}, "run_times": {"this_property": ["Our DFT code, r²SCAN single point with Bader charges (5 atoms, 480 k-points): 14 s on 4 vCPUs (Intel Xeon)."]}}